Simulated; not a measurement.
{"material": "amorphous SiO₂/largely crystalline HfO₂ with an oxide layer of 75% Po and 25% La", "family": "dipole layers between amorphous silica and largely crystalline hafnia", "design": {"dopant": "La", "codopant": "Po", "share": 75}, "added_cations_1e14_per_cm2": {"La": 1.81, "Po": 5.44}, "method": "Learned potentials made this structure. NEP89 quenched the two films, and PET-MAD relaxed them, and then, with every mass set to 25 u, melted the middle of the stack at 5000 K, held it at 3200 K for 4.5 ps, cooled it to 1400 K in 9 ps and then to 100 K, and relaxed it. r²SCAN at 500 eV (PAW, Γ point, dipole correction) then relaxed it for up to 12 steps, towards 0.12 eV/Å. Atoms tagged 0 stayed where the potentials put them, and those tagged 2 moved as one body. The undoped stacks' and crystalline oxides' values were calculated beforehand in the DFT code, with the same PAW files. A threshold shift is the vacuum step of a blank, which is the same stack with a layer of HfO₂, less this stack's.", "check_against_measurements": "This method missed its check: for six elements, differences between mean shifts were 0.32 V off, where 0.25 was allowed and predicting no change gives 0.44. That supports a large change's direction, and not its size. The other quantities are unchecked. No measured shift was compared for Po.", "limits": "There is no silicon channel, gate metal or fixed charge, and the layer was put at the interface by hand. The potentials have no explicit long-range electrostatics. PET-MAD's energies favour large dipoles more than r²SCAN's do, so it probably exaggerates differences between layers. The slab's free faces can set its gap. The melt's height is fixed by an assumed volume for each oxide, which the added thickness mostly repeats.", "note": "This is one small glass. Its step scatters from glass to glass by 0.6 to 1.2 V, depending on the layer, so only the mean of many is a prediction. A state's shares are as the DFT code divides it among the atoms, and another division would give other shares.", "zero_of_the_shifts": "The blank only adds HfO₂ to HfO₂, which should shift nothing, yet its vacuum step lies 0.26 ± 0.05 V from that of the stack with no layer, for an unknown cause. So the zero of these shifts is unsure by about that much, and those from the blank were mostly more negative than the measured ones.", "threshold_shift_of_all_cells_V": {"mean": -0.697, "standard_error": 0.066, "cells": 127, "mean_from_the_stack_with_no_layer": -0.438}, "r2SCAN": {"vacuum_step_hafnia_less_silica_eV": -0.524, "slab_gap_eV": 2.587, "highest_filled_state_shares": {"O": 0.94, "Si": 0.0, "Hf": 0.06, "Po": 0.0, "La": 0.0}, "lowest_empty_state_shares": {"O": 0.48, "Si": 0.07, "Hf": 0.0, "Po": 0.46, "La": 0.0}, "threshold_shift_V": -1.065, "largest_force_left_eV_per_angstrom": 0.209, "dopants": {"La": {"effective_coordination_number": 5.86, "oxygen_bond_angstrom": 2.465, "share_of_its_oxygens_on_Si": 0.33, "share_of_its_oxygens_on_Hf": 0.5}, "Po": {"effective_coordination_number": 3.64, "oxygen_bond_angstrom": 2.073, "share_of_its_oxygens_on_Si": 0.38, "share_of_its_oxygens_on_Hf": 0.48}}, "Si_O_Si_bridges": 42, "oxygens_on_one_Si": 12, "O_O_bonds": 0}, "structure_from_the_learned_potentials": {"cell_angstrom": [10.5, 10.5, 30.0], "elements": "O Si O O Si O O O O O O O Si Si O O Si Si O O Si O O O O O O Si Si O Si Si O Si Si Si O Si O O O Si Si O O O O O Si Si O O Si Si O O O O O O Si O O O O Si O O O O Si O O O O Hf O O Hf O O O O O O O Hf O O O O O O Hf O O O O Hf O O O Hf Hf O O Hf Hf O O O O O O O O Hf O Hf O Hf Hf O Hf O Hf O Hf O Hf Hf O Hf O O Hf O Hf Hf O O Hf O Hf O O Po O O La La O O Po O Po O O O O O O O Po O Po Po", "tags": "11101010001001110000010010011111101100010101111100010010000101001011001012222211221111222121212211221211112221111112122212222121211121212221121111111111111111111111111", "positions_angstrom": [[1.681, 6.681, 12.718], [2.014, 8.188, 12.201], [10.349, 1.9, 11.181], [10.174, 3.996, 5.478], [0.804, 3.193, 10.886], [6.128, 1.006, 5.956], [5.758, 1.622, 10.493], [4.032, 7.667, 8.58], [0.287, 7.834, 7.794], [8.171, 8.088, 8.144], [2.254, 2.946, 10.124], [9.475, 1.37, 5.87], [5.433, 10.312, 6.85], [3.319, 4.176, 9.779], [9.844, 8.448, 10.117], [8.971, 10.221, 11.776], [9.619, 8.668, 8.544], [2.504, 10.096, 7.112], [2.319, 4.42, 5.857], [2.261, 8.677, 6.31], [0.765, 8.012, 6.25], [6.822, 6.864, 10.202], [1.303, 0.606, 6.739], [10.314, 9.224, 5.639], [8.728, 7.707, 12.439], [5.412, 8.695, 6.533], [7.575, 3.194, 5.78], [3.515, 5.754, 16.604], [4.073, 10.254, 12.186], [4.886, 4.322, 10.336], [8.012, 6.628, 13.464], [8.864, 1.206, 11.139], [10.324, 4.168, 10.038], [4.936, 7.294, 7.275], [6.139, 1.661, 12.099], [2.259, 5.29, 12.154], [6.409, 2.52, 8.082], [6.594, 1.3, 9.144], [6.242, 6.45, 7.722], [2.579, 5.43, 10.537], [8.523, 5.543, 8.702], [9.675, 8.776, 11.684], [10.264, 0.127, 6.523], [8.148, 1.17, 9.677], [8.365, 9.646, 18.386], [3.313, 8.918, 12.867], [9.306, 2.43, 16.442], [6.815, 5.72, 12.752], [9.132, 2.937, 6.187], [0.816, 5.0, 6.11], [6.099, 10.469, 8.333], [2.313, 8.042, 10.603], [6.217, 2.586, 6.457], [9.75, 4.507, 8.576], [3.641, 3.985, 20.804], [9.269, 3.171, 7.791], [0.504, 5.069, 7.708], [4.152, 6.164, 6.399], [0.719, 6.55, 5.546], [4.288, 9.662, 10.626], [3.755, 4.588, 6.63], [5.543, 2.811, 12.988], [2.544, 9.824, 8.704], [3.454, 4.271, 8.193], [0.611, 8.964, 12.397], [7.463, 6.754, 8.715], [7.787, 1.868, 12.163], [5.67, 0.116, 12.615], [3.888, 0.28, 6.71], [4.923, 3.544, 6.131], [3.354, 8.784, 9.623], [9.679, 10.195, 7.986], [0.253, 3.966, 15.32], [2.725, 2.28, 22.502], [10.499, 2.271, 22.696], [4.129, 7.521, 22.992], [2.757, 0.523, 24.453], [8.008, 0.523, 24.453], [0.601, 2.885, 17.159], [5.128, 9.176, 18.293], [10.493, 5.768, 22.701], [8.003, 4.022, 24.467], [1.449, 6.806, 20.166], [5.34, 5.852, 19.424], [6.627, 3.738, 20.31], [9.069, 9.675, 15.976], [9.376, 4.018, 22.992], [2.753, 4.02, 24.462], [0.318, 0.516, 24.511], [8.139, 5.678, 18.853], [2.716, 5.766, 22.505], [1.396, 2.553, 19.153], [7.966, 5.766, 22.506], [7.105, 5.738, 20.45], [7.975, 2.282, 22.506], [10.499, 9.266, 22.693], [2.125, 9.279, 18.507], [1.674, 0.511, 20.778], [1.466, 2.271, 24.084], [8.005, 7.519, 24.457], [6.718, 7.914, 20.41], [5.564, 7.526, 24.522], [1.848, 8.859, 20.383], [8.313, 0.88, 17.238], [0.354, 4.788, 17.879], [9.42, 4.358, 20.856], [4.129, 4.022, 22.991], [6.717, 2.274, 24.089], [5.245, 9.271, 22.7], [9.129, 5.564, 13.912], [0.12, 0.676, 17.623], [3.05, 5.602, 18.149], [3.851, 7.811, 20.785], [4.174, 0.453, 20.876], [6.802, 1.716, 18.29], [0.314, 7.519, 24.517], [2.997, 2.089, 20.326], [5.569, 0.522, 24.514], [9.381, 7.517, 22.989], [5.562, 4.022, 24.52], [8.409, 9.146, 20.319], [4.134, 0.524, 22.988], [2.753, 7.519, 24.459], [6.713, 5.771, 24.092], [5.25, 2.275, 22.699], [5.283, 9.335, 20.252], [5.242, 5.774, 22.706], [0.126, 0.98, 19.63], [2.723, 9.27, 22.504], [3.401, 5.861, 20.051], [10.088, 5.788, 19.604], [7.544, 4.421, 15.998], [1.465, 9.266, 24.084], [4.436, 4.531, 16.13], [7.975, 9.269, 22.504], [7.576, 2.018, 20.258], [0.311, 4.018, 24.518], [9.386, 0.518, 22.986], [6.715, 9.271, 24.086], [9.123, 2.211, 19.004], [10.109, 7.238, 17.989], [1.461, 5.766, 24.088], [6.789, 0.109, 20.472], [0.18, 9.086, 17.502], [10.467, 9.328, 19.729], [9.152, 0.579, 20.96], [0.239, 6.209, 16.134], [1.242, 3.992, 12.272], [4.338, 7.182, 16.398], [3.626, 2.912, 14.155], [6.032, 3.816, 17.679], [3.255, 1.051, 12.591], [1.017, 8.163, 15.993], [5.309, 6.046, 11.432], [3.685, 4.993, 12.85], [3.698, 0.777, 17.009], [4.038, 2.019, 18.573], [6.07, 9.485, 15.854], [7.48, 1.156, 15.362], [2.183, 5.701, 15.686], [2.208, 2.048, 16.254], [9.209, 7.307, 20.854], [4.899, 1.804, 15.865], [6.122, 7.864, 17.066], [7.416, 7.517, 14.691], [8.761, 3.553, 14.707], [7.649, 9.803, 14.518]]}, "structure_after_r2SCAN": {"cell_angstrom": [10.5, 10.5, 30.0], "elements": "O Si O O Si O O O O O O O Si Si O O Si Si O O Si O O O O O O Si Si O Si Si O Si Si Si O Si O O O Si Si O O O O O Si Si O O Si Si O O O O O O Si O O O O Si O O O O Si O O O O Hf O O Hf O O O O O O O Hf O O O O O O Hf O O O O Hf O O O Hf Hf O O Hf Hf O O O O O O O O Hf O Hf O Hf Hf O Hf O Hf O Hf O Hf Hf O Hf O O Hf O Hf Hf O O Hf O Hf O O Po O O La La O O Po O Po O O O O O O O Po O Po Po", "tags": "11101010001001110000010010011111101100010101111100010010000101001011001012222211221111222121212211221211112221111112122212222121211121212221121111111111111111111111111", "positions_angstrom": [[1.7, 6.623, 12.691], [2.02, 8.132, 12.194], [10.329, 1.854, 11.177], [10.174, 3.996, 5.478], [0.794, 3.151, 10.873], [6.128, 1.006, 5.956], [5.737, 1.601, 10.475], [4.032, 7.667, 8.58], [0.287, 7.834, 7.794], [8.171, 8.088, 8.144], [2.235, 2.918, 10.087], [9.475, 1.37, 5.87], [5.433, 10.312, 6.85], [3.316, 4.138, 9.768], [9.873, 8.413, 10.102], [8.964, 10.13, 11.762], [9.619, 8.668, 8.544], [2.504, 10.096, 7.112], [2.319, 4.42, 5.857], [2.261, 8.677, 6.31], [0.765, 8.012, 6.25], [6.774, 6.883, 10.179], [1.303, 0.606, 6.739], [10.314, 9.224, 5.639], [8.808, 7.536, 12.383], [5.412, 8.695, 6.533], [7.575, 3.194, 5.78], [3.44, 5.411, 16.32], [4.051, 10.189, 12.122], [4.898, 4.254, 10.305], [8.084, 6.321, 13.288], [8.855, 1.128, 11.127], [10.311, 4.138, 10.039], [4.936, 7.294, 7.275], [6.099, 1.612, 12.083], [2.294, 5.24, 12.138], [6.409, 2.52, 8.082], [6.594, 1.3, 9.144], [6.242, 6.45, 7.722], [2.611, 5.405, 10.524], [8.523, 5.543, 8.702], [9.701, 8.686, 11.673], [10.264, 0.127, 6.523], [8.145, 1.125, 9.665], [8.088, 9.05, 18.05], [3.332, 8.851, 12.844], [9.077, 2.016, 16.238], [7.064, 5.333, 12.399], [9.132, 2.937, 6.187], [0.816, 5.0, 6.11], [6.099, 10.469, 8.333], [2.3, 8.012, 10.59], [6.217, 2.586, 6.457], [9.75, 4.507, 8.576], [3.434, 3.386, 20.475], [9.269, 3.171, 7.791], [0.504, 5.069, 7.708], [4.152, 6.164, 6.399], [0.719, 6.55, 5.546], [4.314, 9.581, 10.593], [3.755, 4.588, 6.63], [5.514, 2.754, 12.977], [2.544, 9.824, 8.704], [3.454, 4.271, 8.193], [0.625, 8.917, 12.396], [7.463, 6.754, 8.715], [7.757, 1.774, 12.131], [5.633, 0.057, 12.561], [3.888, 0.28, 6.71], [4.923, 3.544, 6.131], [3.335, 8.753, 9.604], [9.679, 10.195, 7.986], [0.162, 3.412, 15.081], [2.521, 1.66, 22.188], [10.295, 1.652, 22.383], [3.925, 6.901, 22.678], [2.553, -0.097, 24.139], [7.804, -0.096, 24.14], [0.431, 2.317, 16.92], [4.944, 8.675, 18.018], [10.289, 5.148, 22.387], [7.799, 3.402, 24.154], [1.24, 6.222, 19.886], [5.157, 5.227, 19.144], [6.499, 3.15, 20.005], [8.884, 9.184, 15.625], [9.172, 3.398, 22.679], [2.549, 3.4, 24.149], [0.114, -0.103, 24.198], [7.941, 5.104, 18.538], [2.512, 5.146, 22.191], [1.232, 1.91, 18.857], [7.762, 5.146, 22.193], [6.947, 5.174, 20.169], [7.771, 1.662, 22.193], [10.295, 8.646, 22.38], [1.925, 8.686, 18.187], [1.479, -0.112, 20.486], [1.262, 1.651, 23.771], [7.801, 6.899, 24.144], [6.523, 7.322, 20.048], [5.36, 6.906, 24.208], [1.655, 8.258, 20.08], [8.164, 0.339, 16.941], [0.266, 4.194, 17.657], [9.238, 3.765, 20.525], [3.925, 3.402, 22.678], [6.513, 1.654, 23.775], [5.041, 8.651, 22.387], [9.192, 5.29, 13.818], [-0.082, 0.093, 17.29], [2.851, 5.344, 17.821], [3.658, 7.209, 20.467], [3.962, -0.163, 20.566], [6.65, 1.135, 17.994], [0.11, 6.9, 24.203], [2.81, 1.486, 20.038], [5.365, -0.098, 24.201], [9.177, 6.897, 22.676], [5.358, 3.402, 24.207], [8.216, 8.55, 19.99], [3.93, -0.096, 22.675], [2.549, 6.899, 24.146], [6.509, 5.152, 23.779], [5.046, 1.655, 22.386], [5.097, 8.757, 19.988], [5.038, 5.154, 22.392], [-0.045, 0.347, 19.328], [2.519, 8.65, 22.19], [3.222, 5.283, 19.748], [9.908, 5.206, 19.289], [7.456, 4.104, 15.752], [1.261, 8.647, 23.771], [4.408, 4.178, 15.978], [7.771, 8.65, 22.191], [7.414, 1.415, 19.967], [0.107, 3.398, 24.205], [9.182, -0.101, 22.673], [6.511, 8.651, 23.773], [8.969, 1.597, 18.705], [9.942, 6.664, 17.64], [1.257, 5.146, 23.775], [6.603, -0.485, 20.19], [0.066, 8.49, 17.151], [10.262, 8.723, 19.397], [8.969, -0.033, 20.642], [0.203, 5.623, 15.83], [1.263, 3.951, 12.243], [4.26, 6.817, 16.038], [3.504, 2.775, 14.098], [5.999, 3.33, 17.466], [3.203, 0.974, 12.457], [0.834, 7.623, 15.583], [5.394, 5.879, 11.444], [3.727, 4.93, 12.803], [3.614, 0.339, 16.693], [3.895, 1.463, 18.31], [5.942, 9.121, 15.64], [7.399, 0.778, 15.024], [2.168, 5.198, 15.32], [2.089, 1.574, 16.007], [8.978, 6.69, 20.534], [4.787, 1.463, 15.632], [6.006, 7.48, 16.794], [7.2, 7.132, 14.369], [8.615, 3.134, 14.527], [7.44, 9.413, 14.223]]}, "run_times": ["melt and quench of 2 cells with the learned potential PET-MAD, 64 runs (167 atoms): 2,121 to 5,614 s each on 4 vCPUs (AMD EPYC, Intel Xeon).", "r²SCAN relaxation, 128 runs (167 atoms): 525 to 2,650 s each on 16 vCPUs (AMD EPYC, Intel Xeon).", "HSE06 single point, 4 runs (167 atoms): 605 to 1,013 s each on 16 vCPUs (AMD EPYC)."]}